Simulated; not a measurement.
{"formula": "Mg2In8Sn", "space_group": "P4/mmm", "property": "Mössbauer parameters", "of": {"nucleus": "119Sn"}, "method": {"name": "r²SCAN", "program": "dft", "known_error": "In our tests its isomer shifts missed 27 measured ones by 0.12 mm/s on average, and its splittings were typically a quarter off, and too large for tin(II)."}, "notes": ["The parameters are for atoms at rest. Velocities are for the γ ray of 23.87 keV. The splitting has the sign of eQVzz, for the excited level's tabulated quadrupole moment Q of −132 mb (Stone, IAEA, INDC(NDS)-0833, 2021).", "The isomer shift is against CaSnO₃ or SnO₂, from the density at the nucleus by a straight line that is fitted to the measured shifts of 27 sites. How well it ranks similar crystals hasn't been tested.", "Spin–orbit coupling is left out, which can move the gradients at and beside In and Sn. In our tests it moved some heavy elements' by next to nothing, and Bi's in Bi₂Se₃ by over half."], "structure": {"cell": {"a": 4.577, "c": 13.537}, "sites": [["Mg", "2g", 0, 0, 0.3323], ["In", "2e", 0, 0.5, 0.5], ["In", "2h", 0.5, 0.5, 0.3271], ["In", "4i", 0, 0.5, 0.1591], ["Sn", "1a", 0, 0, 0]], "relaxed_in": "r²SCAN", "starting_structure": "a calculated one from the Alexandria database"}, "values": {"sites": {"Sn": {"isomer_shift_mm_per_s": 2.64, "quadrupole_splitting_mm_per_s": -0.29, "Vzz_1e21_V_per_m2": 3.5, "asymmetry": 0, "Vzz_axis": "along c"}}}, "ground_state": {"method": "r²SCAN", "program": "dft", "energy_above_hull_meV_per_atom": 45, "magnetic_order": "none"}, "notes_on_the_results": {"notes": ["By Löwdin's projections, Sn's valence shell holds 1.50 s and 2.40 p electrons, of which the p orbital along the axis of Vzz holds 0.76 electrons, and the two across it 0.82 each on average. These counts move charge from anions to cations, so they compare only between sites with like neighbours, and to about 0.03 electron. In our tests an imbalance of under 0.2 electron followed the gradient poorly. In a few test crystals an s electron was worth about +3.6 mm/s of shift, and a p electron −0.4."]}, "run_times": {"this_property": ["r²SCAN single point with electric field gradients (11 atoms, 726 k-points): 12 s on 16 vCPUs (AMD EPYC).", "r²SCAN single point with electric field gradients (11 atoms, 324 k-points): 18 s on 4 vCPUs (AMD EPYC).", "r²SCAN single point (11 atoms, 324 k-points): 39 s on 4 vCPUs (AMD EPYC).", "Together these used 7.0 vCPU-minutes."]}}